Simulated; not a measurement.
{"formula": "GdAlO3", "space_group": "Pnma", "property": "the elastic constants, and the bulk, shear and Young's moduli", "method": {"name": "small strains, starting from the crystal as relaxed in AM05", "program": "VASP 6.6.1", "run_in": "AM05", "as_run": ["VASP strained the relaxed crystal, in AM05."], "in_general": "The cell is strained slightly along each independent direction, its atoms are relaxed, and the elastic constants are read from the stresses, in the ground state's own method and magnetic order. The moduli are Hill's means for a dense polycrystal at 0 K. They say how a perfect crystal gives at first, and nothing of when it yields or breaks. Our DFT code, VASP or ABINIT gives the forces and stresses, and our own scripts fit the constants to them. Outside our DFT code they also relax the atoms, and they correct VASP's stress for its cutoff."}, "notes": ["VASP strained the relaxed crystal, in AM05."], "values": {"bulk_modulus_in_GPa": 194, "shear_modulus_in_GPa": 114, "Young's_modulus_in_GPa": 287}, "structure": {"cell": {"a": 5.318, "b": 7.434, "c": 5.23}, "sites": [["Gd", "4c", 0.0444, 0.25, 0.4895], ["Al", "4a", 0, 0, 0], ["O", "4c", 0.4826, 0.25, 0.5782], ["O", "8d", 0.2119, 0.5416, 0.7124]], "relaxed_in": "AM05", "starting_structure": "a measured one from the Crystallography Open Database"}, "notes_on_the_results": {"notes": ["Elastic constants in GPa (atoms relaxed under strains of about 1%, x along a and y in the plane of a and b): C₁₁ = 288, C₁₂ = 122, C₁₃ = 122, C₂₂ = 330, C₂₃ = 143, C₃₃ = 369, C₄₄ = 134, C₅₅ = 98.0, C₆₆ = 150.", "A polycrystal, by Hill's mean: bulk modulus 194 GPa, shear modulus 114 GPa, Young's modulus 287 GPa, Poisson's ratio 0.25."]}, "run_times": {"this_calculation": ["The learned potential PET-OMat, finite-difference Hessian to precondition DFT's relaxation, 7 runs (20 atoms): 11 to 14 s each on 4 vCPUs (AMD EPYC), summing to 87 s.", "VASP, AM05 relaxation in a fixed cell for the elastic constants, 7 runs (20 atoms, 96 k-points, spin-polarised): from 3.1 min (2 steps) to 8.7 min (3 steps) on 32 vCPUs, summing to 39 min.", "Together these used 21 vCPU-hours."]}}